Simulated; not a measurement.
{"formula": "CeFeH5", "space_group": "Immm", "property": "Bader charges", "method": {"name": "r²SCAN, with Bader's analysis of the density", "program": "our DFT code", "known_error": "In our tests on over 100 crystals, our DFT code's and VASP's mean charges of an element differed by 0.01 e in the median, and by about 0.3 e at most, in perchlorates, where our DFT code's match a calculation with all the electrons."}, "notes": ["A Bader charge is not an oxidation state: in a salt it's usually smaller, and in an alloy it also counts how the atoms share the space.", "Our own script averages the atoms' charges, and gives any maximum of the density on a bond between two like atoms of a non-metal or metalloid to those atoms.", "Electrons between the atoms, as in an electride, count as an atom's unless the density has a maximum there.", "The remaining notes are on the crystal's structure and ground state.", "r²SCAN leaves the 4f electron of trivalent Ce at the Fermi level, which can make an insulator a metal. A partly filled 4f shell has several states in r²SCAN, and a calculation can end in one that is up to 0.1 eV per atom above the lowest.", "r²SCAN can give a metal moments that are too large, or that the real one lacks, and can choose the wrong order."], "caution": "The crystal's structure or ground state is in some doubt; see the notes after the results.", "structure": {"cell": {"a": 3.64, "b": 4.776, "c": 6.659}, "sites": [["Ce", "2a", 0, 0, 0], ["Fe", "2c", 0.5, 0.5, 0], ["H", "2d", 0.5, 0, 0.5], ["H", "8l", 0, 0.2397, 0.3374]], "relaxed_in": "r²SCAN", "starting_structure": "a calculated one from the Alexandria database"}, "values": {"mean_charges_e": {"Ce": 1.87, "Fe": 0.46, "H": -0.47}, "mean_basin_volumes_Å3": {"Ce": 17.7, "Fe": 11.1, "H": 5.8}}, "ground_state": {"method": "r²SCAN", "program": "our DFT code", "energy_above_hull_meV_per_atom": 32, "magnetic_order": "ferrimagnetic"}, "notes_on_the_results": {"notes": ["The remaining notes are on the crystal's structure and ground state.", "In its magnetic order, a distortion shifts atoms by up to 0.02 Å, which is averaged out in the structure that is given."]}, "run_times": {"this_property": ["Our DFT code, r²SCAN single point with Bader charges (14 atoms, 1,024 k-points, spin-polarised): 7.4 min on 16 vCPUs (Intel Xeon)."]}}